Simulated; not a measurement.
{"formula": "Cs2CrUO6(IO3)2", "space_group": "P2_1/c", "property": "Bader charges", "method": {"name": "r²SCAN, with Bader's analysis of the density", "program": "our DFT code", "known_error": "In our tests on over 100 crystals, our DFT code's and VASP's mean charges of an element differed by 0.01 e in the median, and by about 0.3 e at most, in perchlorates, where our DFT code's match a calculation with all the electrons."}, "notes": ["Sites are numbered by element in the order of the structure's list, and are given only where an element's atoms differ by 0.05 e or more.", "A Bader charge is not an oxidation state: in a salt it's usually smaller, and in an alloy it also counts how the atoms share the space.", "Our own script averages the atoms' charges, and gives any maximum of the density on a bond between two like atoms of a non-metal or metalloid to those atoms.", "The values leave out spin–orbit coupling.", "The remaining notes are on the crystal's structure and ground state.", "Where empty 5f levels set the gap, that in r²SCAN can be far narrower than a hybrid functional's, and we haven't tested it against measurement.", "With spin–orbit coupling a gap in r²SCAN is usually too narrow, so it needn't be nearer the real one than the gap without."], "caution": "The crystal's structure or ground state is in some doubt; see the notes after the results.", "structure": {"cell": {"a": 7.435, "b": 8.247, "c": 23.356, "beta": 107.82}, "sites": [["Cs", "4e", 0.0451, 0.1103, 0.3208], ["Cs", "4e", 0.3018, 0.6178, 0.0464], ["Cr", "4e", 0.2171, 0.113, 0.9804], ["U", "4e", 0.1279, 0.1542, 0.1329], ["I", "4e", 0.383, 0.6674, 0.3855], ["I", "4e", 0.4771, 0.1833, 0.7762], ["O", "4e", 0.0775, 0.2387, 0.4538], ["O", "4e", 0.0817, 0.1462, 0.6012], ["O", "4e", 0.1357, 0.5602, 0.4423], ["O", "4e", 0.1458, 0.6784, 0.3301], ["O", "4e", 0.1712, 0.5491, 0.6632], ["O", "4e", 0.2355, 0.2415, 0.7292], ["O", "4e", 0.2455, 0.4121, 0.5542], ["O", "4e", 0.3876, 0.634, 0.9167], ["O", "4e", 0.4093, 0.1362, 0.842], ["O", "4e", 0.4145, 0.6226, 0.2017], ["O", "4e", 0.4188, 0.151, 0.9729], ["O", "4e", 0.4711, 0.2076, 0.1642]], "relaxed_in": "r²SCAN", "starting_structure": "a measured one from the Crystallography Open Database"}, "values": {"mean_charges_e": {"Cs": 0.92, "Cr": 2.19, "U": 3.09, "I": 2.68, "O": -1.04}, "charges_of_unlike_sites_e": {"O1": -0.84, "O2": -0.95, "O3": -1.04, "O4": -1.15, "O5": -0.97, "O6": -1.16, "O7": -1.02, "O8": -1.13, "O9": -1.13, "O10": -1.12, "O11": -0.8, "O12": -1.16}, "mean_basin_volumes_Å3": {"Cs": 37.8, "Cr": 7.2, "U": 14.4, "I": 16.6, "O": 17.2}}, "ground_state": {"method": "r²SCAN", "program": "our DFT code", "energy_above_hull_meV_per_atom": 0, "magnetic_order": "none"}, "notes_on_the_results": {"notes": ["The remaining notes are on the crystal's structure and ground state.", "The ground state's band edges weren't searched for again with spin–orbit coupling, so its gap with that may be too wide."]}, "run_times": {"this_property": ["Our DFT code, r²SCAN single point with Bader charges (72 atoms, 32 k-points): 3.0 min on 16 vCPUs (Intel Xeon)."]}}